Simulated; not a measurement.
{"formula": "MgSe", "space_group": "P6_3mc", "property": "phonon-limited carrier mobility", "of": {"carriers": "holes"}, "method": {"name": "Iterated Boltzmann equation with all phonons and electron–phonon matrix elements in PBEsol at the structure given, dipoles and quadrupoles included, on bands that our own script fitted to HSE06's, with spin–orbit coupling in the bands but not in the permittivities", "program": "ABINIT 10.8.3, and our DFT code for HSE06's bands", "known_error": "It leaves out defects, dopants and two-phonon scattering, and in our tests on ten mobilities it gave 0.7 to 3.2 times the measured value, and typically 1.7 times."}, "notes": ["The conductivity mass is the harmonic mean over three axes.", "Values without an axis are means over directions.", "The acoustic phonons' share is that of the resistivity's mean over directions, on the coarser mesh of wavevectors.", "The remaining notes are on the crystal's structure and ground state.", "A real form can lie above another if it is made at high pressure or temperature. DFT can also misrank two forms, as r²SCAN puts rutile above anatase, and hcp Co above bcc.", "The gap in r²SCAN+rVV10 is typically 20 to 30% too narrow, by our tests."], "caution": "Some of these results are doubtful; see the notes after them.", "values": {"drift_mobility_300K_cm2_per_V_s": 18, "drift_mobility_by_axis_300K_cm2_per_V_s": {"a": 12, "c": 30}, "weighted_mobility_300K_cm2_per_V_s": 29, "diffusion_coefficient_300K_cm2_per_s": 0.47, "momentum_relaxation_time_300K_fs": 14, "acoustic_branches_share_of_resistance_to_nearest_5_percent": 15, "conductivity_mass_300K_in_electron_masses": 1.3, "conductivity_mass_by_axis_300K_in_electron_masses": {"a": 2.2, "c": 0.75}, "density_of_states_mass_of_all_valleys_300K_in_electron_masses": 1.4, "effective_density_of_states_300K_1e19_per_cm3": 4.1, "modelled_seebeck_coefficient_at_1e18_per_cm3_300K_microvolt_per_K": 510, "modelled_highest_power_factor_300K_microwatt_per_cm_K2": 4.4, "electronic_permittivity": 4.2, "static_permittivity": 6.8, "highest_phonon_energy_meV": 43}, "structure": {"cell": {"a": 4.208, "c": 6.791}, "sites": [["Mg", "2b", "1/3", "2/3", 0], ["Se", "2b", "1/3", "2/3", 0.3787]], "relaxed_in": "r²SCAN+rVV10", "starting_structure": "a calculated one from the Materials Project"}, "ground_state": {"method": "r²SCAN+rVV10", "program": "our DFT code", "energy_above_hull_meV_per_atom": 19, "magnetic_order": "none"}, "notes_on_the_results": {"notes": ["The power factor isn't converged with the carriers' mesh of wavevectors.", "The holes lie in one valley at Γ.", "The permittivities are PBEsol's, with its gap widened by 1.13 eV, as much as HSE06 widens it between PBEsol's edges. 1/ε∞ − 1/ε₀, together with the polar phonons' energy, sets how strongly those of long wavelength scatter. At shorter wavelengths the scattering keeps more of PBEsol's own screening.", "The Seebeck coefficient and the power factor are from a model with these carriers alone, in which the conductivity is a power of the energy, fitted to the Boltzmann equation's solution. The power factor is the highest within the doping that the model covers, at about 7 × 10¹⁹ per cm³. The model leaves out scattering by dopants, screening by their carriers, and phonon drag. In our tests on 19 samples of seven crystals, within the doping that it covers, it gave 0.3 to 1.4 times the measured Seebeck coefficients, and typically 0.8 times. It gave 1.2 to 6 times four measured power factors. Whether a crystal with so wide a gap can be doped that far isn't calculated. With a third as many wavevectors the power factor is 26% higher, so it isn't converged and is probably too high.", "With PBEsol's own bands (conductivity mass 1.5 mₑ) and electronic permittivity (4.8), the mobility would be about the same. With a third as many wavevectors for the carriers, the mobility is 7% higher. That is for the mean. The coarser mesh gives 13 in the basal plane and 33 along c.", "The remaining notes are on the crystal's structure and ground state.", "The crystal lies 19 meV per atom above another structure of this formula, a measured one (COD 9008673) in space group Fm-3m."]}, "run_times": {"this_property": ["ABINIT, PBEsol search for band valleys with its ground state (4 atoms, bands with spin–orbit coupling): 3.0 min on 32 vCPUs (Intel Xeon).", "ABINIT, PBEsol DFPT electron–phonon coupling with its ground state and iterative Boltzmann mobilities (4 atoms, 48-point q-mesh, k-meshes up to 36×36×26 near the band edge, bands with spin–orbit coupling): 12 min on 60 vCPUs (AMD EPYC)."]}}